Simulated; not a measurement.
{"formula": "YCoRhGe2", "space_group": "I-4m2", "property": "relaxed structure and formation energy", "method": {"name": "r²SCAN", "program": "dft", "known_error": "On magnetic metals in our tests, it missed measured formation enthalpies by 0.08 eV per atom and volumes by 2% on average. Its competing phases and elements may have used any of our builds. Put on one zero, their energies agreed within 0.13 meV per atom in nine of ten, but about one magnetic run in fifty ended in another state."}, "notes": ["A learned potential took the relaxation's first steps, and DFT finished it. No distortion of lower symmetry was looked for, except any that an order of spins or orbitals brings, so the crystal may be unstable against one.", "The hull is built from a list of measured and predicted phases of these elements, in the same method. Most of those were relaxed by a learned potential and then loosely by DFT, which in a few left the potential's cell as it was.", "In our tests the cohesive energies of 22 transition metals missed by 0.4 eV per atom on average, and a compound carries its elements' errors in proportion.", "The states at the Fermi level are averaged over about 0.1 eV.", "The formation energy is relative to hcp Y (ferromagnetic in r²SCAN, unlike the real metal; the moments lower that metal by about 40 meV per Y atom), ferromagnetic fcc Co (lower in r²SCAN than its usual form), fcc Rh and diamond Ge.", "Our list of phases has no other structure of this formula, so none was compared.", "r²SCAN puts the magnetic metals Cr, Fe and Co too low in energy beside many of their compounds, so one that has been made can seem unstable, most of all where that element is among its competing phases. In our tests, the formation energies of CoSb, Co₂P, Zr₂Co, HfCo₂, FeGe, FeSi and Cr₃Si lay about 0.1 to 0.2 eV per atom above measured ones, but those of Pt's alloys with Cr or Fe (CrPt₃, FePt, FePt₃ and Fe₃Pt) lay about as far below."], "caution": "Some of these results are doubtful; see the notes after them.", "values": {"formation_energy_eV_per_atom": -0.736, "energy_above_hull_meV_per_atom": 20, "cohesive_energy_eV_per_atom": 5.15, "band_gap_eV": 0.0, "states_at_fermi_level_per_eV_per_atom": 0.49, "unenhanced_sommerfeld_coefficient_mJ_per_K2_per_mol_of_atoms": 1.15, "density_g_per_cm3": 7.82, "volume_Å3_per_atom": 16.81, "magnetic_order": "antiferromagnetic", "kind_of_order_is_decided_in_this_method": true, "net_moment_μB_per_formula_unit": 0.0, "dimensions_of_bonding": 3, "is_polar": false, "nearest_neighbours_Å": {"Co–Ge": 2.39, "Rh–Ge": 2.39, "Y–Ge": 3.17}, "neighbours": {"Y": "8 Ge at 3.17 Å, 4 Co at 3.23 Å and 4 Rh at 3.23 Å [2 more Ge at 3.72 Å]", "Co": "4 Ge at 2.39 Å, 4 Rh at 2.90 Å and 4 Y at 3.23 Å", "Rh": "4 Ge at 2.39 Å, 4 Co at 2.90 Å and 4 Y at 3.23 Å", "Ge": "2 Co at 2.39 Å, 2 Rh at 2.39 Å, 1 Ge at 2.54 Å and 4 Y at 3.17 Å [1 more Y at 3.72 Å]"}, "lowest_mixture_of_other_formulas": [{"formula": "YCo2Ge2", "space_group": "I4/mmm", "share_of_atoms": 0.5, "formation_energy_eV_per_atom": -0.557, "structure_is_from": "the Materials Project"}, {"formula": "YRh2Ge2", "space_group": "I4/mmm", "share_of_atoms": 0.5, "formation_energy_eV_per_atom": -0.955, "structure_is_from": "the Materials Project"}], "energy_above_that_mixture_meV_per_atom": 20}, "structure": {"cell": {"a": 4.105, "c": 9.977}, "sites": [["Y", "2a", 0, 0, 0], ["Co", "2c", 0, 0.5, 0.25], ["Rh", "2d", 0, 0.5, 0.75], ["Ge", "4e", 0, 0, 0.3729]], "relaxed_in": "r²SCAN", "before_relaxation": {"source": "a calculated one from the Alexandria database", "space_group": "I-4m2", "cell": {"a": 4.048, "c": 10.319}, "sites": [["Y", "2a", 0, 0, 0], ["Co", "2c", 0, 0.5, 0.25], ["Rh", "2d", 0, 0.5, 0.75], ["Ge", "4e", 0, 0, 0.3762]]}}, "notes_on_the_results": {"notes": ["Only some starts reach its moments, and DFT often gives such a metal moments that the real one lacks, so this one's may not be real."]}, "run_times": {"relaxation_and_ground_state": ["The learned potential PET-OMat, first guess at the structure, which DFT may not use (5 atoms): 9 s on 4 vCPUs (AMD EPYC).", "r²SCAN single point, 19 runs: from 6 s (5 atoms, 392 k-points, light settings) to 36 s (10 atoms, 196 k-points, spin-polarised, light settings) on 4 vCPUs (AMD EPYC), summing to 5.0 min.", "r²SCAN single point, 4 runs (10 atoms, spin-polarised): from 17 s (256 k-points, light settings) to 31 s (576 k-points) on 16 vCPUs (AMD EPYC), summing to 94 s.", "r²SCAN relaxation, 3 runs (5 atoms, 512 k-points, spin-polarised): from 27 s (5 steps) to 29 s (4 steps) on 4 vCPUs (AMD EPYC), summing to 85 s.", "r²SCAN relaxation, 4 runs (10 atoms, spin-polarised): from 29 s (240 k-points, 6 steps) to 42 s (576 k-points, 4 steps) on 16 vCPUs (AMD EPYC), summing to 2.4 min.", "r²SCAN single point with band energies (10 atoms, 576 k-points, bands at 254 k-points, spin-polarised): 50 s on 16 vCPUs (AMD EPYC).", "Together these used 1.7 vCPU-hours."]}}